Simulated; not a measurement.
{"formula": "Pt5Zn2Al", "space_group": "Pbam", "property": "plasma frequency and Fermi velocity", "method": {"name": "r²SCAN", "program": "The DFT code and BoltzTraP2 26.3.1", "known_error": "In our tests on 28 metals, its plasma frequencies missed the measured ones by 13% in the median and were mostly too high, most of all in the magnets Fe and FeSn, at 1.7 and 2.6 times the measured."}, "notes": ["BoltzTraP2 interpolated the bands from 396 irreducible k-points. The sums over the Fermi surface are at 300 K, without spin–orbit coupling. The plasma frequency is Drude's, unscreened. All electrons are taken to have one mean free path λ, which isn't calculated. Correlations that make electrons heavier are left out."], "values": {"plasma_frequency_eV": 3.81, "rms_fermi_velocity_1e5_m_per_s": 4.49, "resistivity_times_mean_free_path_1e-16_ohm_m2": 17.5, "lowest_plasma_frequency_eV": 3.32, "highest_plasma_frequency_eV": 4.25, "resistivity_times_mean_free_path_along_best_axis_1e-16_ohm_m2": 15.2, "resistivity_times_mean_free_path_along_worst_axis_1e-16_ohm_m2": 21.5}, "structure": {"cell": {"a": 5.418, "b": 10.655, "c": 4.021}, "sites": [["Pt", "2a", 0, 0, 0], ["Pt", "4g", 0.0688, 0.2634, 0], ["Pt", "4h", 0.1958, 0.607, 0.5], ["Zn", "4h", 0.1821, 0.8611, 0.5], ["Al", "2c", 0, 0.5, 0]], "relaxed_in": "r²SCAN", "starting_structure": "a calculated one from the Alexandria database"}, "ground_state": {"method": "r²SCAN", "program": "dft", "energy_above_hull_meV_per_atom": 12, "magnetic_order": "none"}, "notes_on_the_results": {"notes": ["The plasma frequency is 4.25 eV along b, 3.82 along c and 3.32 along a, with a root mean square of 3.81. On their own k-mesh, these sums have 0.40 states per eV and atom at the Fermi level.", "The resistivity times λ is 15.2 × 10⁻¹⁶ Ω m² along b, 16.9 along c and 21.5 along a, with a harmonic mean of 17.5."]}, "run_times": {"this_property": ["r²SCAN single point with band energies, 5 runs (16 atoms, 192 k-points): from 12 s (bands at 64 k-points) to 37 s (bands at 396 k-points) on 16 vCPUs (AMD EPYC), summing to 2.1 min.", "BoltzTraP2, band interpolation and Boltzmann transport, 3 runs (16 atoms, 8 bands): from 4 s (64 irreducible k-points) to 5 s (396 irreducible k-points) on 4 vCPUs (Intel Xeon), summing to 13 s.", "Together these used 34 vCPU-minutes."]}}